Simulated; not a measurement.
{"formula": "Y2ScSbO7", "space_group": "Imma", "property": "lattice thermal conductivity", "of": {"temperature_K": 300}, "method": {"name": "the phonons' Boltzmann equation with three-phonon, four-phonon and isotope scattering, and wave-like tunnelling between branches, on forces from r²SCAN", "program": "The DFT code, phono3py 4.13 and FourPhonon 1.3, with our own scripts for the force constants", "known_error": "In our test of r²SCAN near 300 K on 7 crystals with such strongly damped phonons, it was typically a factor of 1.4 from the measured value, and mostly too low."}, "notes": ["The crystal is taken as perfectly ordered, and any mixing of its elements on one kind of site, as in a solid solution, would usually lower the conductivity, and greatly if their masses differ widely.", "The conductivity is a mean over directions, for the perfect lattice as it is at 0 K, whether or not that survives to this temperature.", "The force constants were fitted to the forces in 64 randomly displaced supercells, with Born charges found by perturbation theory with r²SCAN.", "The strongest bonds set the cubic forces' share, which says little of a loosely held atom.", "The carriers' medians are weighted by the heat that each mode carries, and that of the free path needn't be the product of the other two. These medians follow whichever modes still carry the heat, so more scattering can raise them.", "Branches are counted from the lowest at each wavevector.", "The phonons' mesh has 250 wavevectors, and a listed mode's share of the heat is that of all its equivalent wavevectors together. The modes nearest Γ also stand for the longer waves that the mesh misses, so their shares, and those of the lowest frequencies, depend on the mesh. The four-phonon rates are sampled at random, so the lifetime and share of a mode that is scattered mostly that way can be far off.", "Tunnelling between branches is in the conductivity, and is left out of the shares of the heat and of the medians.", "An element's sites are numbered in the order in which the structure lists them.", "Wavevectors q are in the reciprocal axes of the conventional cell.", "The values leave out spin–orbit coupling.", "The remaining notes are on the crystal's structure and ground state.", "The gap in r²SCAN is typically 20 to 30% too narrow, by our tests."], "caution": "Some of these results are doubtful; see the notes after them.", "values": {"conductivity_W_per_m_K": 2.6, "conductivity_by_axis_W_per_m_K": {"a": 2.6, "b": 2.8, "c": 2.3}, "isotopically_pure_conductivity_W_per_m_K": 2.6, "conductivity_in_100_nm_grains_W_per_m_K": 2.0, "conductivity_by_axis_within_one_100_nm_grain_W_per_m_K": {"a": 2.1, "b": 2.2, "c": 1.9}, "frequency_below_which_heat_is_carried_in_100_nm_grains_cm-1": {"50%": 84, "90%": 408}, "percent_of_heat_by_the_lowest_three_branches_in_100_nm_grains": 48, "lattice_thermal_diffusivity_mm2_per_s": 1.0, "isochoric_heat_capacity_MJ_per_m3_K": 2.53, "heat_carriers": {"median_free_path_nm": 17, "median_speed_km_per_s": 3.8, "median_lifetime_ps": 4.3, "percent_of_heat_capacity_that_carries_half_the_heat": 0.36}, "frequency_below_which_heat_is_carried_cm-1": {"50%": 58, "90%": 353}, "percent_of_heat_by_frequency_cm-1": {"0 to 50": 44, "50 to 100": 22, "100 to 150": 12, "150 to 200": 3, "200 to 250": 2, "250 to 300": 3, "300 to 350": 2, "350 to 400": 2, "400 to 450": 2, "450 to 500": 1, "over 500": 5}, "percent_of_heat_by_branch": {"1": 19, "2": 35, "3": 6, "4": 1, "5": 4, "6": 8, "7 to 66": 28}, "modes_that_carry_the_most_heat": [{"branch": 2, "at": "q = (1/5, 0, 0)", "equivalent_wavevectors": 2, "frequency_cm-1": 41, "speed_km_per_s": 4.2, "lifetime_ps": 33, "percent_of_heat": 7.7}, {"branch": 2, "at": "q = (0, 1/5, 0)", "equivalent_wavevectors": 2, "frequency_cm-1": 40, "speed_km_per_s": 4.0, "lifetime_ps": 35, "percent_of_heat": 7.7}, {"branch": 2, "at": "q = (0, 1/5, 1/5)", "equivalent_wavevectors": 4, "frequency_cm-1": 47, "speed_km_per_s": 3.9, "lifetime_ps": 18, "percent_of_heat": 5.4}, {"branch": 2, "at": "q = (1/5, 0, 1/5)", "equivalent_wavevectors": 4, "frequency_cm-1": 48, "speed_km_per_s": 3.9, "lifetime_ps": 12, "percent_of_heat": 4.0}, {"branch": 3, "at": "q = (0, 0, 1/5)", "equivalent_wavevectors": 2, "frequency_cm-1": 49, "speed_km_per_s": 7.4, "lifetime_ps": 8.0, "percent_of_heat": 3.5}, {"branch": 1, "at": "q = (0, 1/5, 1/5)", "equivalent_wavevectors": 4, "frequency_cm-1": 46, "speed_km_per_s": 3.7, "lifetime_ps": 12, "percent_of_heat": 3.3}, {"branch": 6, "at": "q = (1/5, 1/5, 1/5)", "equivalent_wavevectors": 8, "frequency_cm-1": 104, "speed_km_per_s": 5.9, "lifetime_ps": 2.6, "percent_of_heat": 3.3}, {"branch": 2, "at": "q = (0, 0, 1/5)", "equivalent_wavevectors": 2, "frequency_cm-1": 28, "speed_km_per_s": 4.2, "lifetime_ps": 22, "percent_of_heat": 3.0}], "heat_capacity_weighted_anharmonic_linewidth_percent_of_frequency": 5.4, "cubic_forces_at_classical_thermal_displacements_percent_of_harmonic": 14, "four_phonon_percent_of_heat_carrying_phonons_scattering": 17, "tunnelling_percent_of_conductivity": 26}, "structure": {"cell": {"a": 7.274, "b": 7.374, "c": 10.327}, "sites": [["Y", "4a", 0, 0, 0], ["Y", "4c", 0.25, 0.25, 0.25], ["Sc", "4d", 0.25, 0.25, 0.75], ["Sb", "4b", 0, 0, 0.5], ["O", "4e", 0, 0.25, 0.1293], ["O", "4e", 0, 0.25, 0.4281], ["O", "4e", 0, 0.25, 0.8495], ["O", "16j", 0.2006, 0.0291, 0.6255]], "relaxed_in": "r²SCAN", "starting_structure": "a guess, made by putting other elements into another crystal's structure, and relaxing or resizing it with learned potentials"}, "ground_state": {"method": "r²SCAN", "program": "dft", "energy_above_hull_meV_per_atom": 0, "magnetic_order": "none"}, "notes_on_the_results": {"notes": ["The conductivity would be 29% higher without four-phonon scattering, and unchanged in the relaxation-time approximation.", "Our own correction for the longest sound waves, which phono3py's mesh samples poorly, gives 16% of the conductivity.", "The grains' walls are taken to scatter every phonon. The conductivity in grains includes 0.67 W/(m K) of tunnelling, which was calculated again with the walls' scattering added to the modes' widths. The values by axis within one grain include tunnelling.", "Tunnelling isn't calculated again for the mean values without four-phonon scattering and with one isotope of each element, but is held at 0.67 W/(m K).", "By the fitted force constants, the lowest optical mode at Γ is 68 cm⁻¹, with 98% of its kinetic energy on Y (73% on Y2 and 25% on Y1); and the lowest mode of the waves that double the cell, at q = (0, 1/2, 1/2), is 70 cm⁻¹, with 98% of its kinetic energy on Y (72% on Y2 and 25% on Y1). A mode can be low because its atoms are heavy, so these shares needn't show which atom is held most loosely.", "At 300 K its phonons are strongly damped. Heat then also shifts their frequencies, which is left out, and can change the value by a third or more.", "A separate calculation of its harmonic spectrum, by frozen waves, found no imaginary mode at its own wavevectors."]}, "run_times": {"this_property": ["Drawing of randomly displaced supercells: 2 s on 4 vCPUs (AMD EPYC).", "r²SCAN single point, 42 runs: from 6 s (110 atoms, 2 k-points) to 31 s (110 atoms, 2×2×2 k-mesh) on 16 vCPUs, summing to 10 min.", "r²SCAN single point, 26 runs: from 17 s to 26 s (both of those: 88 atoms, 2 k-points) on 4 vCPUs (AMD EPYC), summing to 9.2 min.", "r²SCAN DFPT permittivity and Born charges with their ground state (22 atoms, 45 k-points, further k-points of its own for the field's response): 20 s on 16 vCPUs (AMD EPYC).", "phono3py and FourPhonon, phonon Boltzmann transport with three-phonon scattering and randomly sampled four-phonon processes, after a fit of force constants to given forces (22 atoms, 250 three-phonon q-points): 5.0 min on 16 vCPUs (AMD EPYC).", "Together these used 4.8 vCPU-hours."]}}